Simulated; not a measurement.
{"formula": "Sc6MnIr5", "space_group": "Cmmm", "property": "magnetic ground state among collinear orders", "method": {"name": "r²SCAN", "program": "dft", "known_error": "On metals of V to Ni other than oxides and halides in our tests, it told rightly whether a magnet has a net moment or is an antiferromagnet in 82 of 96, made strong magnets' net moments 14% too large on average, and gave moments to 13 of 22 that have no magnetic order. Its competing phases and elements may have used any of our builds. Put on one zero, their energies agreed within 0.13 meV per atom in nine of ten, but about one magnetic run in fifty ended in another state."}, "notes": ["The moments are spins alone, and a site's is that within a sphere whose radius is about 0.4 of its atom's shortest bond.", "A label such as Sc1 counts that element's sites, in the structure's order.", "The values with spin–orbit coupling rest on a further run, with no atom moved and the spins started along c. All the others leave it out.", "The polarisation is averaged over about 0.1 eV.", "Moments that are too large can reverse the polarisation's sign, as they do in iron.", "In our tests r²SCAN made most magnetic metals' net moments too large, a few by over half. A weak moment can be several times too large, and even a large one may not be real."], "caution": "Some of these results are doubtful; see the notes after them.", "structure": {"cell": {"a": 4.557, "b": 13.693, "c": 6.523}, "sites": [["Sc", "4k", 0, 0, 0.2576], ["Sc", "8n", 0, 0.3299, 0.2517], ["Mn", "2b", 0.5, 0, 0], ["Ir", "2c", 0.5, 0, 0.5], ["Ir", "4i", 0, 0.1616, 0], ["Ir", "4j", 0, 0.1672, 0.5]], "relaxed_in": "r²SCAN", "starting_structure": "a calculated one from the Alexandria database"}, "values": {"magnetic_order": "ferromagnetic", "kind_of_order_is_decided_in_this_method": true, "net_moment_μB_per_formula_unit": 4.16, "magnetisation_T": 0.24, "site_moments_μB": {"Sc1": -0.04, "Sc2": -0.04, "Mn": 4.03, "Ir1": 0.1, "Ir2": 0.21, "Ir3": 0.08}, "spin_polarisation_at_fermi_level_percent": 54, "with_spin_orbit": {"sizes_of_spin_moments_μB": {"Mn": 4.03, "Ir": {"from": 0.08, "to": 0.21}}, "net_spin_moment_μB_per_formula_unit": 4.16}, "without_it_on_the_same_k_points": {"sizes_of_spin_moments_μB": {"Mn": 4.02, "Ir": {"from": 0.09, "to": 0.23}}, "net_spin_moment_μB_per_formula_unit": 4.17}, "list_of_orders": [{"order": "parallel spins", "energy_meV_per_magnetic_atom": 0}, {"order": "spins opposed in all of the Mn–Mn pairs at 4.53 Å, none at 6.61 Å and half at 7.17 Å", "energy_meV_per_magnetic_atom": 51}, {"order": "spins opposed in half of the Mn–Mn pairs at 4.53 Å, none at 6.61 Å and 1/4 at 7.17 Å", "energy_meV_per_magnetic_atom": 61}, {"order": "spins opposed in none of the Mn–Mn pairs at 4.53 Å, none at 6.61 Å and all at 7.17 Å", "energy_meV_per_magnetic_atom": 80}]}, "ground_state": {"method": "r²SCAN", "program": "dft", "energy_above_hull_meV_per_atom": 15}, "notes_on_the_results": {"notes": ["By their coarse meshes of k-points, the list's energies can be several meV off.", "This is the lowest state found from seven collinear starts. The list's distances and energies, per Mn, are from rougher runs with fewer k-points, on the structure relaxed from parallel spins. With the two compared states relaxed and with the full k-points, the best other state lies 31 meV per Mn higher. The list leaves out further states, from +85 up."]}}